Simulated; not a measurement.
{"formula": "Ba2Sm2Fe4O11", "space_group": "Cmmm", "property": "magnetic ground state among collinear orders", "method": {"name": "r²SCAN+U (U = 2.5 eV on Fe)", "program": "our DFT code", "known_error": "On oxides and halides with a U in our tests, it told rightly whether a magnet has a net moment or is an antiferromagnet in 158 of 184, missed measured ordered moments by 0.3 μB on average, and gave an order to 10 of 11 that really have none. Its competing phases and elements may have used any of our builds. Put on one zero, their energies agreed within 0.13 meV per atom in nine of ten, but about one magnetic run in fifty ended in another state."}, "notes": ["The moments are spins alone, and a site's is that within a sphere whose radius is about 0.4 of its atom's shortest bond.", "A label such as Fe2 counts that element's sites, in the structure's order.", "A measured crystal that otherwise matches it is reported with a distortion to a lower symmetry, which the calculated one lacks.", "Sm is calculated as trivalent, with its 4f electrons held in the core, so their moment and levels are left out. Its PAW file is pslibrary's, regenerated with an added f projector that was set by agreement with VASP.", "Sm's empty 4f level may really lie below the conduction band, and narrow the gap.", "In our tests on oxides, the gap in r²SCAN with a U missed measured ones by 0.5 eV on average, and was about as often too wide as too narrow."], "caution": "Some of these results are doubtful; see the notes after them.", "values": {"magnetic_order_without_4f_moments": "antiferromagnetic", "kind_of_order_is_decided_in_this_method": true, "net_moment_without_4f_moments_μB_per_formula_unit": 0.0, "site_moments_without_4f_moments_μB": {"Fe2": [3.82, -3.82], "Fe1": [3.76, -3.76], "O4": [0.08, -0.08], "O5": [0.04, -0.04]}, "list_of_orders": [{"order": "the ground state's order (spins opposed in all of the Fe2–Fe2 pairs at 3.84 Å, all of the Fe1–Fe1 pairs at 3.85 Å, all of the Fe2–Fe2 pairs at 3.91 Å, all of the Fe1–Fe1 pairs at 3.91 Å, all of the Fe1–Fe2 pairs at 3.95 Å and all at 3.99 Å)", "energy_meV_per_magnetic_atom": -295}, {"order": "spins opposed in none of the Fe2–Fe2 pairs at 3.84 Å, none of the Fe1–Fe1 pairs at 3.85 Å, all of the Fe2–Fe2 pairs at 3.91 Å, all of the Fe1–Fe1 pairs at 3.91 Å, all of the Fe1–Fe2 pairs at 3.95 Å and all at 3.99 Å", "energy_meV_per_magnetic_atom": -260}, {"order": "spins opposed in all of the Fe2–Fe2 pairs at 3.84 Å, all of the Fe1–Fe1 pairs at 3.85 Å, all of the Fe2–Fe2 pairs at 3.91 Å, all of the Fe1–Fe1 pairs at 3.91 Å, all of the Fe1–Fe2 pairs at 3.95 Å and half at 3.99 Å", "energy_meV_per_magnetic_atom": -260}, {"order": "parallel spins", "energy_meV_per_magnetic_atom": 0}]}, "structure": {"cell": {"a": 7.964, "b": 15.509, "c": 3.887}, "sites": [["Ba", "4e", 0.25, 0.25, 0], ["Sm", "4g", 0.2711, 0, 0], ["Fe", "4j", 0, 0.1235, 0.5], ["Fe", "4j", 0, 0.3765, 0.5], ["O", "2c", 0.5, 0, 0.5], ["O", "4i", 0, 0.0905, 0], ["O", "4i", 0, 0.3831, 0], ["O", "4j", 0, 0.2469, 0.5], ["O", "8q", 0.2413, 0.1037, 0.5]], "relaxed_in": "r²SCAN+U (U = 2.5 eV on Fe)", "starting_structure": "a measured one from the Crystallography Open Database"}, "ground_state": {"method": "r²SCAN+U", "program": "our DFT code", "energy_above_hull_meV_per_atom": 19}, "notes_on_the_results": {"notes": ["By their coarse meshes of k-points, the list's energies can be several meV off.", "The crystal's relaxation began in space group Pmna with 38 atoms in the primitive cell, and ended within 0.03 Å of the higher symmetry of space group Cmmm.", "Spins are opposed in all of the Fe1–Fe1 pairs at 3.83 Å and in all of the Fe2–Fe2 pairs at 3.83 Å. The pairs that O bridges at over 140° are Fe–O–Fe at 3.83 to 3.98 Å (151 to 180°), all opposed.", "This is the lowest state found from 57 collinear starts. The list's distances and energies, per Fe, are from rougher runs with fewer k-points, on the structure relaxed from parallel spins. With the two compared states relaxed and with the full k-points, this state lies 300 meV per Fe below parallel spins. The list leaves out further states, from −259 up."]}}